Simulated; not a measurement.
{"property": "adsorption energy", "adsorbate": "BF3", "adsorbate_name": "boron trifluoride", "adsorbate_formula": "BF3", "surface": "a free monolayer of WSe₂", "series": ["Adsorption of the compounds MF3 on a free monolayer of WSe₂, changing the central atom M", "Adsorption of BF3 on layered materials, changing the material"], "definition": "The energy of the slab with one adsorbate, less those of the relaxed clean slab and the free adsorbate, so that a negative one means binding. It has no zero-point, thermal or spin–orbit term.", "method": "Plane-wave PAW DFT, with a dipole correction and Gaussian smearing of 0.01 eV, extrapolated to none. r²SCAN+rVV10 relaxed the slabs at a cutoff of 570 eV with a shifted 2×2 mesh. rev-vdW-DF2, RPBE-D3, HSE06-D3 and ωB97M-V are self-consistent single points on those structures, at 510 eV (570 for ωB97M-V). D3 is the dftd3 library's, with zero damping for RPBE and Becke–Johnson damping for HSE06. The free adsorbate is in a box, at Γ. The DFT code's cutoffs are the middle of a smooth edge, and its single points have its search for lower electronic states. The slab's runs have no spin, and that with the adsorbate was tested for a magnetic state.", "slab": "The sheet has the bulk crystal's lattice, and one atom is held so that it can't drift. Its cell has 32 Se and 16 W, and one adsorbate on one side, which is 0.66 per nm².", "search": "The learned potential PET-MAD with D3 and another learned potential proposed poses from 208 starts and 48 further moves. DFT took a few steps in 10 trials, and went on to relax 4. The search was for the whole molecule, and didn't look for its reactions, whose products may lie much lower. Starts were put in contact, so a barrier may lie between the gas and a structure here.", "known_errors": "Against 9 measured energies of hydrocarbons, N₂ and CO on graphite or graphene, r²SCAN+rVV10 passed our check. It missed them by 0.01 eV on average (3% of their mean), and changes between like cases by 0.02 eV (7%). The other methods' errors in the energies were 6% in rev-vdW-DF2 and 6% in RPBE-D3. None of those adsorbates had B or F, so this case counts as unchecked. In 76 adsorptions of molecules on silicon and, less often, its oxide and nitride, mostly weak ones, the mean differences from our values corrected to CCSD(T) were 8% (0.05 eV) for r²SCAN+rVV10, 10% for rev-vdW-DF2, 12% for ωB97M-V, 15% for RPBE-D3 and 17% for HSE06-D3. In 70 random cases, two searches that were at least as thorough as this one differed by over 0.05 eV in five (by up to 1.2 eV, or about 50%), and in a sixth only one of them found a minimum with the molecule whole. So a lower structure is missed in a few per cent or more. In 25 cases, 1.3 to 2 times the area moved the energy by 0.02 eV on average (1%), and 0.19 at most. In 27 cases on nine crystalline faces, a slab half as thick again moved it by 0.01 eV on average (1%) and 0.08 at most, but on rutile TiO₂(110) the thickness moved it by up to 0.3 eV (12%).", "adsorption_energy_eV": {"r²SCAN+rVV10": -0.25, "rev-vdW-DF2": -0.19, "RPBE-D3": -0.2, "HSE06-D3": -0.27, "ωB97M-V": -0.25}, "agreement": "The 5 functionals agree on the sign. They span 0.08 eV, or 32% of r²SCAN+rVV10's value.", "in_r²SCAN+rVV10": {"geometry": {"about": "A bond here is a distance within 0.4 Å of the sum of two covalent radii, or 0.3 Å with H.", "binding": "No atom of it is within bonding distance of the surface, and it has no ordinary hydrogen bond.", "pair_that_comes_nearest_to_a_bond_ang": {"adsorbate B to surface Se": 3.03}, "height_of_its_lowest_B_over_the_outermost_Se_ang": 3.01, "its_most_changed_bonds_free_and_adsorbed_ang": {"B–F": [[1.311, 1.315], [1.311, 1.315], [1.311, 1.315]]}, "largest_move_in_the_slab_but_for_H_ang": {"Se": 0.02}, "shortest_distance_to_its_periodic_images_ang": 10.92}, "parts_of_the_energy_eV": {"straining_the_slab": 0.0, "straining_the_adsorbate": 0.01, "joining_the_two_in_those_shapes": -0.26}, "rVV10's_term_within_the_whole_eV": -0.15, "bader_charges_e": {"net_on_the_adsorbate's_atoms": -0.05}, "dipole_of_the_free_adsorbate_debye": 0.0, "shift_of_the_vacuum_level_on_adsorption_eV": 0.06, "vibrations": {"about": "Harmonic and unscaled. The slab is fixed. Modes against the surface are rough, and those under 100 cm⁻¹ aren't listed.", "free_per_cm": [1465, 1461, 886, 684, 477, 476], "adsorbed_per_cm": [1437, 1437, 872, 624, 471, 471], "change_of_zero_point_energy_on_adsorption_eV": 0.01}, "structure": {"about": "In Å, from the slab's nearest atom, with z along the outward normal.", "cell_ang": [[13.2, 0.0, 0.0], [-6.6, 11.431, 0.0], [0.0, 0.0, 20.0]], "adsorbate": ["B -0.01 0.00 3.03", "F -1.15 0.64 3.06", "F 1.12 0.67 3.07", "F 0.01 -1.32 3.06"], "nearest_atoms_of_the_slab": ["Se 0.00 0.00 0.00", "Se -3.30 0.00 0.03", "Se 1.65 -2.86 0.02", "Se 1.65 2.86 0.03", "Se -1.65 -2.86 0.02", "Se -1.65 2.86 0.03", "Se 3.30 0.00 0.03", "W -1.66 0.96 -1.64", "W 0.00 -1.91 -1.64", "W 1.66 0.96 -1.64"]}}, "orbital_levels_from_the_vacuum_eV": {"about": "A thin slab's edges differ from a thick crystal's, and may be those of either face. An empty level within 1.2 eV of the vacuum is left out.", "r²SCAN+rVV10": {"clean_slab_over_the_whole_zone": {"highest_filled": -5.35, "lowest_empty": -3.65}, "free_adsorbate": {"highest_filled": -10.54}, "clean_slab_on_the_mesh": {"highest_filled": -5.4, "lowest_empty": -3.58}, "with_the_adsorbate_on_the_mesh": {"highest_filled": -5.47, "lowest_empty": -3.64, "shares_of_those_on_the_adsorbate": [0.0, 0.0]}}, "HSE06": {"clean_slab_over_the_whole_zone": {"highest_filled": -5.48, "lowest_empty": -3.44}, "free_adsorbate": {"highest_filled": -11.84}, "clean_slab_on_the_mesh": {"highest_filled": -5.54, "lowest_empty": -3.36}, "with_the_adsorbate_on_the_mesh": {"highest_filled": -5.61, "lowest_empty": -3.43, "shares_of_those_on_the_adsorbate": [0.0, 0.0]}}}, "runs_below": "They are those on the slab with its adsorbate, and any that ran out of memory. The references' had like inputs, and are left out with their warnings. The first steps were stopped after six on purpose, which the DFT code can call a failure.", "run_times": ["relaxations with a learned potential, and not DFT (52 atoms): 25 s on one shared H100.", "search for poses with the learned potential PET-MAD-S 1.6.0 and D3 (52 atoms): 470 s on 16 vCPUs (AMD EPYC).", "r²SCAN+rVV10 first steps from several poses in the DFT code, 3 runs (52 atoms): 507 to 1,615 s each on 8 vCPUs (AMD EPYC, Intel Xeon).", "r²SCAN+rVV10 relaxation, 3 runs (52 atoms): 53 to 206 s each on 8 vCPUs (AMD EPYC).", "r²SCAN+rVV10 forces at displaced structures, for vibrations, in the DFT code (52 atoms): 1,721 s on 8 vCPUs (Intel Xeon).", "r²SCAN+rVV10 single point, 2 runs (52 atoms): 956 to 1,128 s each on 8 vCPUs (AMD EPYC).", "rev-vdW-DF2 and RPBE single points (52 atoms): 222 s on 8 vCPUs (Intel Xeon).", "run in the DFT code that needed more memory, 2 runs: 896 to 1,722 s each on 8 vCPUs (AMD EPYC).", "HSE06 single point (52 atoms): 652 s on 16 vCPUs (Intel Xeon).", "ωB97M-V single point (52 atoms): 3,239 s on 16 vCPUs (AMD EPYC)."]}